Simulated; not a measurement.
{"formula": "Tl4CdI6", "space_group": "P4/mnc", "property": "the gap and the moments in a hybrid functional", "method": {"name": "a hybrid functional, starting from the crystal as relaxed in r²SCAN+rVV10", "program": "dft", "settings": {"hybrid": "r2SCANh"}, "run_in": "r²SCANh", "as_run": ["The DFT code calculated the crystal as relaxed in r²SCAN+rVV10, with no atom moved, in r²SCANh, which has 10% exact exchange at every range, with the rest of exchange and correlation from r²SCAN."], "in_general": "Bands and any moments are made self-consistent in the hybrid from the ground state's magnetic order, with atoms held and without spin–orbit coupling. The less a crystal screens, the more exact exchange it needs. In our tests against 125 nonmagnetic solids' measured gaps, HSE06 was mostly nearer where PBE0 gave under 5 eV, which averaged 0.5 too wide. PBE0 was nearer above. Beyond 6.5 eV both fell short. The DFT code gives the levels and the moments, and our own scripts find the band edges among them.", "caveats": ["Spin–orbit coupling, which is left out, may narrow this gap. In our tests on 202 insulators with thallium, pooled over methods from PBE and r²SCAN to hybrids and G₀W₀, it took 0.15 eV off the gap in the median, and up to 1.0."]}, "notes": ["The DFT code calculated the crystal as relaxed in r²SCAN+rVV10, with no atom moved, in r²SCANh, which has 10% exact exchange at every range, with the rest of exchange and correlation from r²SCAN."], "structure": {"cell": {"a": 9.102, "c": 9.706}, "sites": [["Tl", "8g", 0.1457, 0.6457, 0.25], ["Cd", "2a", 0, 0, 0], ["I", "4e", 0, 0, 0.2933], ["I", "8h", 0.1417, 0.3122, 0]], "relaxed_in": "r²SCAN+rVV10", "starting_structure": "a measured one from the Crystallography Open Database"}, "values": {"band_gap_by_r²SCANh_in_eV": 2.82}, "notes_on_the_results": {"notes": ["Band gap (r²SCANh): 2.82 eV, direct, at Γ. Spin–orbit coupling, which is left out, may narrow this gap. In our tests on 202 insulators with thallium, pooled over methods from PBE and r²SCAN to hybrids and G₀W₀, it took 0.15 eV off the gap in the median, and up to 1.0. r²SCAN+rVV10's own gap is 2.32 eV, and direct."]}, "run_times": {"this_calculation": ["r²SCANh single point with band energies (22 atoms, 3×3×3 k-mesh, bands at 5 k-points): 95 s on 32 vCPUs (Intel Xeon)."]}}